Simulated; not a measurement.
{"formula": "K2Fe(CO3)2", "space_group": "C2/m", "property": "magnetic ordering temperature, exchange couplings and magnons", "method": {"name": "r²SCAN+U (U = 2.5 eV on Fe) fit to collinear orders' energies, with a classical Monte Carlo", "program": "The DFT code and UppASD 6.0.2", "known_error": "On oxides and fluorides with a U it was mostly too low, and came within a quarter of the measured ordering temperature for 7 of 9 in our first test but only 1 of 11 in a second, where it gave 0.1 to 2 times the measured one, and it was far too high for a ferromagnetic iodide."}, "notes": ["These values belong to the calculated collinear order, which may well not be the real one, and another order would have others.", "The couplings are from the energies of collinear orders, with the relaxed crystal held. 18 runs were made, in cells of up to 44 atoms. The k-meshes have 18 to 45 points.", "The model leaves out anisotropy, which can hold a collinear order against a small gain.", "The Curie–Weiss temperature is much rougher than an ordering temperature, and can have the wrong sign where couplings compete.", "A coupling's neighbours are the number of such pairs that an atom of its first site has, on average.", "With the same couplings, quantum spins S would have mean-field and Curie–Weiss temperatures (S + 1)/S times as large as these classical ones.", "With a U the couplings and magnons may still be too strong. Classical spins order too low, which can hide that in the temperature.", "The remaining notes are on the crystal's structure and ground state.", "In our tests on oxides, the gap in r²SCAN with a U missed measured ones by 0.5 eV on average, and was about as often too wide as too narrow.", "r²SCAN+U can choose the wrong magnetic order, or give one to a crystal that really has none.", "With a U, an order of the d orbitals can distort a crystal far more than it really does."], "caution": "Some of these results are doubtful; see the notes after them.", "values": {"neel_temperature_K": null, "mean_field_temperature_K": null, "curie_weiss_temperature_K": -50, "model_keeps_the_order": false, "magnon_bandwidth_meV": null, "mean_spins_with_what_they_induce_μB": {"Fe": 4.0}, "chief_couplings": [{"pair": "Fe–Fe", "distance_Å": 5.22, "neighbours": 4, "spins": "opposed", "J_meV": -2.38}, {"pair": "Fe–Fe", "distance_Å": 5.22, "neighbours": 2, "spins": "parallel", "J_meV": -1.71}, {"pair": "Fe–Fe", "distance_Å": 6.41, "neighbours": 4, "spins": "opposed", "J_meV": -0.01}, {"pair": "Fe–Fe", "distance_Å": 6.5, "neighbours": 2, "spins": "parallel", "J_meV": -0.01}]}, "structure": {"cell": {"a": 9.026, "b": 5.229, "c": 6.498, "beta": 118.85}, "sites": [["K", "4i", 0.2112, 0, 0.6299], ["Fe", "2a", 0, 0, 0], ["C", "4i", 0.4024, 0, 0.2162], ["O", "4i", 0.2619, 0, 0.2244], ["O", "8j", 0.0259, 0.2863, 0.7803]], "relaxed_in": "r²SCAN+U (U = 2.5 eV on Fe)", "starting_structure": "a calculated one, made by putting other elements into a structure from the Materials Project or the Crystallography Open Database and relaxing it with the learned potential PET-OMat"}, "ground_state": {"method": "r²SCAN+U", "program": "dft", "energy_above_hull_meV_per_atom": 0, "magnetic_order": "antiferromagnetic"}, "notes_on_the_results": {"notes": ["They are fitted to E = −Σ J e·e over pairs of unit vectors, so a positive J favours parallel spins. There are 7 couplings, out to 9.0 Å, which take in those of longer bonds. Of the couplings, 3 are too small to tell from none, and taken as none. The fit misses the energies by 0.01 meV per spin, where those energies span 9.6 meV per spin.", "All of one atom's couplings add up to: Fe +6.14 meV. In such a sum each counts as positive where it favours this order. In the model, parallel spins lie 9.6 meV per spin above this order, with the structure held.", "Cooled in UppASD, the model ends in a spiral or canted state, 0.30 meV per spin below this order. That gain is 9.0% of the cooled state's energy. In that state the Fe–Fe pairs at 5.22 Å that are parallel in this order have a mean cosine of 0.00, and the Fe–Fe pairs at 5.22 Å that are opposed in this order have a mean cosine of −0.71.", "In a classical Monte Carlo (UppASD) the cooled state orders at 7.5 K, against 26 K in mean field. Since that state isn't the collinear order that was calculated, neither of its temperatures is given as a value. In one direction its order has next to no stiffness, since its layers or chains are hardly coupled or since couplings cancel, and a lone layer or chain of such spins never quite orders. So the Monte Carlo's figure is only an estimate: the temperature at which the order spreads across the finite sample that was simulated, or across one of its layers. Whether and where the real crystal orders would depend on its anisotropy and on quantum fluctuations, which are left out.", "The remaining notes are on the crystal's structure and ground state.", "The crystal's relaxation began in space group R-3m with 11 atoms in the primitive cell, and didn't keep that symmetry."]}, "run_times": {"this_property": ["r²SCAN+U single point, 18 runs (spin-polarised): from 8 s (22 atoms, 45 k-points) to 74 s (44 atoms, 24 k-points) on 16 vCPUs, summing to 9.2 min.", "UppASD, classical Heisenberg Monte Carlo temperature scan with the model's ground state (2 spins and 12 couplings per cell, supercells of some thousands of spins): 43 s on 16 vCPUs (AMD EPYC).", "Together these used 2.6 vCPU-hours."]}}